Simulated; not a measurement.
{"formula": "CaRh6SiAs3", "space_group": "P-6m2", "property": "Bader charges", "method": {"name": "r²SCAN, with Bader's analysis of the density", "program": "our DFT code", "known_error": "In our tests on over 100 crystals, our DFT code's and VASP's mean charges of an element differed by 0.01 e in the median, and by about 0.3 e at most, in perchlorates, where our DFT code's match a calculation with all the electrons."}, "notes": ["Sites are numbered by element in the order of the structure's list, and are given only where an element's atoms differ by 0.05 e or more.", "A Bader charge is not an oxidation state: in a salt it's usually smaller, and in an alloy it also counts how the atoms share the space.", "Our own script averages the atoms' charges, and gives any maximum of the density on a bond between two like atoms of a non-metal or metalloid to those atoms.", "Electrons between the atoms, as in an electride, count as an atom's unless the density has a maximum there."], "structure": {"cell": {"a": 7.172, "c": 3.746}, "sites": [["Ca", "1a", 0, 0, 0], ["Rh", "3j", 0.5329, 0.4671, 0], ["Rh", "3k", 0.2034, 0.7966, 0.5], ["Si", "1c", "1/3", "2/3", 0], ["As", "3k", 0.8114, 0.1886, 0.5]], "relaxed_in": "r²SCAN", "starting_structure": "a calculated one from the Open Quantum Materials Database"}, "values": {"mean_charges_e": {"Ca": 1.4, "Rh": -0.31, "Si": 0.87, "As": -0.13}, "charges_of_unlike_sites_e": {"Rh1": -0.19, "Rh2": -0.43}, "mean_basin_volumes_Å3": {"Ca": 12.3, "Rh": 16.1, "Si": 9.5, "As": 16.2}}, "ground_state": {"method": "r²SCAN", "program": "our DFT code", "energy_above_hull_meV_per_atom": 0, "magnetic_order": "none"}, "run_times": {"this_property": ["Our DFT code, r²SCAN single point with Bader charges (11 atoms, 637 k-points): 51 s on 4 vCPUs (AMD EPYC)."]}}